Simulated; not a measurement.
{"formula": "Ra2CuPoO6", "space_group": "I4/mmm", "property": "relaxed structure and formation energy", "method": {"name": "r²SCAN+U (U = 3 eV on Cu)", "program": "our DFT code", "known_error": "On oxides, oxysalts and halides of mono- and divalent Cu in our tests, each left out of the fit of its elements' energies, it missed measured formation enthalpies by 0.02 eV per atom on average."}, "notes": ["The values with spin–orbit coupling rest on a further run, with no atom moved and the spins started along c. All the others leave it out. In our tests on six compounds, our DFT code and VASP differed by 0.01 eV per atom on average in the coupling's effect on the formation energy.", "The hull is built from a list of measured and predicted phases of these elements, in the same method. Most of those were relaxed by a learned potential and then loosely by DFT, which in a few left the potential's cell as it was.", "The energies of the metals with a U, and of O₂, F₂ and Cl₂, each have a shift that is fitted to measured formation enthalpies.", "The density takes Po's mass number as 209.", "A label such as O1 counts that element's sites, in the structure's order.", "Nearly all the compounds of Po and Ra from which the hull is built are copies of like elements' compounds, so a missing competing phase is likelier than usual.", "Polonium and radium have no stable isotopes, so this crystal is radioactive.", "Its gap is called direct or indirect in the zone of the magnetic cell, which is twice as large as the crystal's primitive cell and folds its bands.", "Without spin–orbit coupling, the gap in r²SCAN+U of a compound of Pb, Bi or Po can be far wider than the real one, as it is in PbTe and Bi₂Te₃.", "r²SCAN+U can choose the wrong magnetic order, or give one to a crystal that really has none."], "caution": "Some of these results are doubtful; see the notes after them.", "values": {"formation_energy_eV_per_atom": -1.798, "energy_above_hull_meV_per_atom": 10, "band_gap_eV": 0.27, "gap_is_direct": true, "least_direct_gap_eV": 0.27, "density_g_per_cm3": 9.04, "volume_Å3_per_atom": 15.07, "magnetic_order": "antiferromagnetic", "kind_of_order_is_decided_in_this_method": true, "net_moment_μB_per_formula_unit": 0.0, "formation_energy_with_spin_orbit_eV_per_atom": -1.725, "band_gap_with_spin_orbit_eV": 0.3, "dimensions_of_bonding": 3, "is_polar": false, "nearest_neighbours_Å": {"Cu–O": 2.0, "Po–O": 2.02, "Ra–O": 2.9}, "neighbours": {"Ra": "12 O (4 at 2.90 and 8 at 3.04 Å) [RaO₁₂ cuboctahedron]", "Cu": "6 O (4 at 2.00 and 2 at 2.49 Å) [CuO₆ octahedron, uneven bonds]", "Po": "6 O (2 at 2.02 and 4 at 2.09 Å) [PoO₆ octahedron]", "O1": "1 Po at 2.02 Å, 1 Cu at 2.49 Å (Po–O–Cu 180°) and 4 Ra at 2.90 Å", "O2": "1 Cu at 2.00 Å, 1 Po at 2.09 Å (Cu–O–Po 180°) and 4 Ra at 3.04 Å"}, "shortest_distances_of_other_pairs_Å": {"Ra–Cu": 3.67, "Ra–Po": 3.67}, "lowest_mixture_of_other_formulas": [{"formula": "Ra3Po2O9", "space_group": "P6_3/mmc", "share_of_atoms": 0.467, "formation_energy_eV_per_atom": -1.883, "structure_is_by_analogy": true}, {"formula": "Ra3PoO6", "space_group": "P2_1/c", "share_of_atoms": 0.333, "formation_energy_eV_per_atom": -2.245, "structure_is_by_analogy": true}, {"formula": "CuO", "space_group": "C2/c", "share_of_atoms": 0.2, "formation_energy_eV_per_atom": -0.813, "structure_is_from": "the Materials Project"}], "energy_above_that_mixture_meV_per_atom": -9}, "structure": {"cell": {"a": 5.777, "c": 9.029}, "sites": [["Ra", "4d", 0, 0.5, 0.25], ["Cu", "2a", 0, 0, 0], ["Po", "2b", 0, 0, 0.5], ["O", "4e", 0, 0, 0.2758], ["O", "8h", 0.2447, 0.2447, 0]], "relaxed_in": "r²SCAN+U (U = 3 eV on Cu)", "before_relaxation": {"source": "a guess, made by putting other elements into another crystal's structure, with its cell estimated from like compounds, by learned potentials and a fit to DFT's volumes", "space_group": "I4/m", "cell": {"a": 5.806, "c": 8.922}, "sites": [["Ra", "4d", 0, 0.5, 0.25], ["Cu", "2a", 0, 0, 0], ["Po", "2b", 0, 0, 0.5], ["O", "4e", 0, 0, 0.2677], ["O", "8h", 0.2239, 0.2686, 0]]}}, "notes_on_the_results": {"notes": ["DFT reaches this structure both by itself and after a learned potential has taken the relaxation's first steps. No distortion of lower symmetry was looked for, except any that an order of spins or orbitals brings, so the crystal may be unstable against one.", "The crystal's relaxation began in space group I4/m with 10 atoms in the primitive cell, and ended within 0.03 Å of the higher symmetry of space group I4/mmm.", "Through its 12 O, Ra shares faces with 6 Ra, 4 Cu and 4 Po, and corners with 12 Ra. Through its 6 O, Cu shares faces with 8 Ra, and corners with 6 Po. Through its 6 O, Po shares faces with 8 Ra, and corners with 6 Cu.", "The formation energy is relative to bcc Ra, Cu's fitted energy, simple cubic Po and O₂'s fitted energy.", "The crystal lies 10 meV per atom above another structure of this formula, one built by analogy with a form of Ba₂CuTeO₆, in space group P-1. That structure has a formation energy of −1.809 eV per atom and 15.7 Å³ per atom, and is listed with 20 atoms in its primitive cell. On its own mesh of k-points, that structure's gap is 1.1 eV in r²SCAN+U (a full calculation may find another magnetic order, and a gap that differs by about 1 eV).", "Occupations of the d shells' natural orbitals, out of 1 for each spin, with U = 3 eV on Cu: Cu, majority 1.00 × 3, 0.98, 0.97 and minority 1.00 × 3, 0.97, 0.36.", "The electrons with a U may settle in several states, and this is the lowest that a search found in this cell.", "Spin–orbit coupling changes the gap by at most a third, and on average narrows the direct gaps by under a third of the least one, so the bands are taken not to be inverted by it."]}, "run_times": {"relaxation_and_ground_state": ["The learned potential PET-MAD, first guess at the structure, which DFT may not use (10 atoms): 12 s on 4 vCPUs (Intel Xeon).", "Our DFT code, r²SCAN+U single point, 11 runs: from 13 s (10 atoms, 5×5×5 k-mesh, light settings) to 74 s (10 atoms, 256 k-points, spin-polarised) on 4 vCPUs (Intel Xeon), summing to 6.5 min.", "Our DFT code, r²SCAN+U single point, 2 runs (20 atoms, 64 k-points, spin-polarised, light settings): 21 to 43 s each on 16 vCPUs (Intel Xeon).", "Our DFT code, r²SCAN+U search for the lowest filling of the orbitals, 3 runs (spin-polarised, light settings): from 10 s to 33 s (both of those: 10 atoms, 16 k-points) on 4 vCPUs (Intel Xeon), summing to 73 s.", "Our DFT code, r²SCAN+U relaxation, 7 runs (spin-polarised): from 31 s (10 atoms, 245 k-points, 3 steps) to 5.8 min (20 atoms, 72 k-points, 23 steps) on 16 vCPUs, summing to 13 min.", "Our DFT code, r²SCAN+U relaxation (10 atoms, 4×4×4 k-mesh, spin-polarised, 6 steps): 2.0 min on 4 vCPUs (Intel Xeon).", "Our DFT code, r²SCAN+U single point with band energies, 3 runs (20 atoms, spin-polarised): from 27 s (36 k-points, bands at 12 k-points) to 90 s (128 k-points, bands at 149 k-points) on 16 vCPUs (Intel Xeon), summing to 3.0 min.", "Our DFT code, r²SCAN+U+SOC single point with band energies, 2 runs (20 atoms, 36 k-points): 3.8 min (bands at 12 k-points) and 19 min (with a search for the band edges over many further k-points) on 16 vCPUs (Intel Xeon).", "Together these used 11 vCPU-hours."]}}